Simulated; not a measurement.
{"title": "Diffusion of O through IrAl, as an interstitial", "series": ["Light impurities in IrAl, between the sites", "O in intermetallic compounds, between the sites"], "method": "Plane-wave PAW DFT in VASP 6.6.1, in a neutral periodic cell of the ideal crystal, of fixed size, with no spin–orbit coupling. The supercells have no spin, though PBEsol tested the guest's main structures for a moment. The learned potentials PET-OMat-S 1.0 and PET-MAD-S 1.6 proposed structures and shaped the optimiser's steps, and give none of the values. r²SCAN relaxed them with quicker settings: a coarse 2×2×2 k-mesh, a smearing of 0.2 eV, a cutoff of 400 eV, and softer PAW datasets, some with fewer semicore shells. Those also gave the guest's force constants, by central differences with the host held still. Its final energies are single points at 500 eV, with the recommended or harder datasets, on a 5×5×5 mesh in the coarse mesh's density (Harris's energy), extrapolated from a smearing of 0.1 eV to none. For those each structure was given any symmetry that it had within 0.1 Å, and stretched to those datasets' lattice, which was relaxed at 800 eV. r²SCAN+rVV10, PBEsol and RPBE gave single points at those structures on the coarse mesh, stretched to each one's own lattice (for r²SCAN+rVV10 only to first order, by the pressure), and take r²SCAN's correction for the mesh and its force constants. Each relaxed its own gases and elements.", "search": "Between them the potentials found 4 forms and tried 76 paths. r²SCAN's runs on those that could matter numbered 5 for single points, 1 for relaxations and 3 for searches for saddles. Each new saddle that converged was followed down to its ends. Twenty random cases were searched again, harder and from another seed but with the same potentials. They gave no path that was over 0.02 eV (1%) lower. The guest may push out a host atom that stays near, but the crystal has no other defect. In a real film, grain boundaries are often much faster than the lattice.", "definitions": "A migration barrier is the highest saddle of the lowest path found on which the guest can travel without end in those directions, over its lowest form. Directions are on the conventional cell's three axes. The diffusivity is a lone interstitial's, from harmonic transition-state theory for each hop found, summed over the crystal's network of them. It counts only the guest's own vibrations, and leaves out the host's, tunnelling, recrossing, expansion, melting and changes of phase. The theory fails where a barrier is under a few kT, and an error of 0.1 eV is 0.75 decades at 400 °C. The activation energy and D₀ are those of the tangent to ln D against 1/kT. The permeability is the interstitials' steady flux times a film's thickness, with 1 bar of each named gas on one side and no guest on the other. It assumes a dilute solution, surfaces in equilibrium with the gases, and that no compound of the guest forms, so under a reactive gas it's only a coefficient, to be scaled down to the guest's real activity. A relaxation volume is the defect's swelling of the crystal at a fixed shape: the rise in the cell's pressure times its volume, over the bulk modulus for an even scaling of the perfect crystal. A free crystal's can differ much where the crystal is anisotropic or its atoms shift under pressure, and a small one even in sign. The strain energy is roughly what the even swelling would release, and hasn't been taken off.", "known_errors": "The main method was set against measurements of B, C, N or O in compounds: 1 of its activation energies was off by 8% (0.17 eV too high). That had too few cases for a verdict. Any other quantity here is unchecked. In tests, a still finer mesh moved barriers by up to 0.04 eV (3%) in eight cases, harder datasets at 600 eV by up to 0.01 eV (1%) in six, and a self-consistent density by as much in five. The fine mesh's own correction can be 0.2 eV (about 10%), so the path that the coarse one chose may not be quite the lowest. The cell's size wasn't tested. Relaxation volumes come from the coarse mesh, and were up to 12% off for five interstitials, and probably about 20% for copper's vacancy, though one doubtful test gave 50%. A hop that seemed to lie well under the highest had only one single point, which can miss its top.", "doubts": ["Some of these results are doubtful; see the notes after them."], "host": {"name": "IrAl", "structure": "CsCl type", "space_group": "Pm-3m (221)", "r²SCAN lattice constants, Å": [2.994, 2.994, 2.994], "r²SCAN bulk modulus, under a uniform stretch with no relaxation, GPa": 253, "supercell": "108 sites, about 13 Å or more from their images", "formation energy, eV per atom": {"r²SCAN": -1.07, "r²SCAN+rVV10": -1.06, "PBEsol": -0.94, "RPBE": -0.94}, "r²SCAN mean Bader charges, e": {"Ir": -2.25, "Al": 2.25}}, "traps": "In r²SCAN, the Al vacancy binds this guest by 0.53 eV. That vacancy isn't a plain one: with the guest a host atom takes another element's site. In r²SCAN, the Ir vacancy binds this guest by 2.79 eV. With vacancies in equilibrium, r²SCAN has at most about 10^-16 of the guests as interstitials at 400 °C. So a measured diffusivity would be that much lower, unless the guest moves faster with vacancies, which wasn't calculated. Such traps lower the effective diffusivity, but not the steady permeation by interstitials.", "values": {"migration barrier in all three dimensions, eV": {"static": {"r²SCAN": 0.23, "r²SCAN+rVV10": 0.24, "PBEsol": 0.29, "RPBE": 0.2}, "with zero-point energies": {"r²SCAN": 0.2, "r²SCAN+rVV10": 0.21, "PBEsol": 0.26, "RPBE": 0.17}}, "agreement": "r²SCAN, r²SCAN+rVV10, PBEsol and RPBE put the lowest static barrier from 0.20 to 0.29 eV, a spread of 39% of r²SCAN's value. Only r²SCAN is at its own minimum and saddle, which may explain part of that.", "diffusivity": {"log₁₀ D, with D in m²/s": {"100 °C": {"r²SCAN": -10.0, "r²SCAN+rVV10": -10.0, "PBEsol": -10.6, "RPBE": -9.6}, "400 °C": {"r²SCAN": -8.7, "r²SCAN+rVV10": -8.7, "PBEsol": -8.9, "RPBE": -8.4}, "800 °C": {"r²SCAN": -8.0, "r²SCAN+rVV10": -8.0, "PBEsol": -8.1, "RPBE": -7.9}}, "activation energy at 400 °C, eV": {"r²SCAN": 0.22, "r²SCAN+rVV10": 0.23, "PBEsol": 0.27, "RPBE": 0.19}, "log₁₀ D₀ at 400 °C, with D₀ in m²/s": {"r²SCAN": -7.0, "r²SCAN+rVV10": -7.0, "PBEsol": -6.9, "RPBE": -7.0}}, "log₁₀ of the permeability, in atoms m⁻¹ s⁻¹": {"under O₂": {"100 °C": {"r²SCAN": -0.1, "r²SCAN+rVV10": 0.9, "PBEsol": 2.4, "RPBE": -1.1}, "400 °C": {"r²SCAN": 7.8, "r²SCAN+rVV10": 8.4, "PBEsol": 9.3, "RPBE": 7.3}, "800 °C": {"r²SCAN": 11.6, "r²SCAN+rVV10": 11.9, "PBEsol": 12.5, "RPBE": 11.2}}, "under H₂O and H₂": {"100 °C": {"r²SCAN": -28.4, "r²SCAN+rVV10": -27.4, "PBEsol": -28.0, "RPBE": -27.9}, "400 °C": {"r²SCAN": -6.7, "r²SCAN+rVV10": -6.1, "PBEsol": -6.4, "RPBE": -6.4}, "800 °C": {"r²SCAN": 3.5, "r²SCAN+rVV10": 3.9, "PBEsol": 3.7, "RPBE": 3.7}}}}, "the lowest form, in r²SCAN": {"form": "The guest lies 1.64 Å from the nearest site, which is one of Ir.", "guest's nearest atoms' distances, Å": {"Al": [1.8, 1.8], "Ir": [2.02, 2.02]}, "guest's Bader charge, e": -1.43, "guest's Bader volume, Å³": 8.9, "quanta of the guest's vibrations, meV": [54, 72, 87], "relaxation volume, Å³": 11.9, "strain energy of the fixed cell, eV": 0.08, "atoms around the guest (x y z from it, Å)": "Al -0.91 0.00 -1.55; Al -0.91 0.00 1.55; Ir 0.74 1.88 0.00; Ir 0.74 -1.88 0.00; Al 2.18 0.00 -1.48; Al 2.18 0.00 1.48; Ir -2.39 -1.56 0.00; Ir -2.39 1.56 0.00; Ir 0.67 -1.51 2.96; Ir 0.67 1.51 -2.96; Ir 0.67 -1.51 -2.96; Ir 0.67 1.51 2.96"}, "the highest saddle for travel in all three dimensions, in r²SCAN": {"on a hop in which": "the guest moves 1.17 Å", "form": "The guest lies 1.55 Å from the nearest site, which is one of Al.", "guest's nearest atoms' distances, Å": {"Al": [1.73, 1.73], "Ir": [2.12]}, "guest's Bader charge, e": -1.45, "guest's Bader volume, Å³": 9.2, "quanta of the guest's vibrations across the path, meV": [58, 99], "relaxation volume, Å³": 12.4, "strain energy of the fixed cell, eV": 0.08, "atoms around the guest (x y z from it, Å)": "Al -0.32 -0.32 -1.67; Al -0.32 -0.32 1.67; Ir 1.50 1.50 0.00; Ir 1.29 -1.99 0.00; Ir -1.99 1.29 0.00; Ir -1.89 -1.89 0.00; Al 2.71 -0.27 -1.43; Al -0.27 2.71 -1.43; Al 2.71 -0.27 1.43; Al -0.27 2.71 1.43; Ir 1.24 1.24 -2.97; Ir 1.24 1.24 2.97"}, "path": {"about": "These hops can be repeated without end, with any steps between forms that differ by under 0.35 Å, which are taken to have no barrier and aren't listed. Energies here are r²SCAN's with the quicker settings, which can be 0.1 eV or more off, over form A, which is the lowest. A form with no energy wasn't fully relaxed in DFT, and its shape may be a learned potential's.", "forms": {"A": {"energy, eV": 0.0, "form": "The guest lies 1.64 Å from the nearest site, which is one of Ir.", "guest's nearest atoms' distances, Å": {"Al": [1.8, 1.8], "Ir": [2.02, 2.02]}}}, "hops": [{"from": "A", "to": "A", "in which": "the guest moves 0.94 Å", "top, eV": 0.22}, {"from": "A", "to": "A", "in which": "the guest moves 1.17 Å", "top, eV": 0.27}]}, "notes_on_the_results": {"doubts": ["In r²SCAN, vacancies of all its elements, in the crystal's own proportions, cost only -0.02 eV each. So the real crystal is probably full of them, and the ideal one may describe it poorly."]}, "run_times": ["a perfect crystal, relaxed in r²SCAN in VASP, 4 runs (1 to 2 atoms): 28 to 86 s each on 32 vCPUs (AMD EPYC, Intel Xeon).", "a perfect crystal, relaxed in PBEsol in VASP, 3 runs (1 to 2 atoms): 27 to 42 s each on 32 vCPUs (AMD EPYC).", "a perfect crystal, relaxed in RPBE in VASP, 3 runs (1 to 2 atoms): 27 to 52 s each on 32 vCPUs (AMD EPYC).", "a perfect crystal, relaxed in r²SCAN+rVV10 in VASP, 3 runs (1 to 2 atoms): 52 to 92 s each on 32 vCPUs (AMD EPYC, Intel Xeon).", "a reference gas, relaxed in r²SCAN in VASP, with its vibrations, 3 runs (2 to 3 atoms): 197 to 478 s each on 16 vCPUs (AMD EPYC).", "a reference gas, relaxed in PBEsol in VASP, with its vibrations, 3 runs (2 to 3 atoms): 195 to 297 s each on 16 vCPUs (AMD EPYC, Intel Xeon).", "a reference gas, relaxed in RPBE in VASP, with its vibrations, 3 runs (2 to 3 atoms): 90 to 297 s each on 16 vCPUs (AMD EPYC, Intel Xeon).", "a reference gas, relaxed in r²SCAN+rVV10 in VASP, with its vibrations, 3 runs (2 to 3 atoms): 550 to 1,077 s each on 16 vCPUs (AMD EPYC).", "single points in r²SCAN and r²SCAN+rVV10 in VASP, with Bader charges by critic2, and r²SCAN's levels on the fine mesh, 4 runs (108 to 109 atoms): 1,944 to 7,033 s each on 32 vCPUs (AMD EPYC, Intel Xeon).", "a PBEsol single point in VASP, on the coarse mesh, 4 runs (108 to 109 atoms): 437 to 731 s each on 16 vCPUs (AMD EPYC, Intel Xeon).", "a RPBE single point in VASP, on the coarse mesh, 4 runs (108 to 109 atoms): 495 to 619 s each on 16 vCPUs (AMD EPYC).", "a search for forms and paths with the learned potential PET-OMat-S 1.0, which only proposes structures (109 atoms): 375 s on 8 vCPUs (Intel Xeon).", "a search for forms and paths with the learned potential PET-MAD-S 1.6, which only proposes structures (109 atoms): 909 s on 8 vCPUs (AMD EPYC).", "the choice of the next runs, with any further paths from the learned potential PET-OMat-S 1.0, 4 runs: 2 to 3 s each on 4 vCPUs (AMD EPYC).", "a r²SCAN single point in VASP, to screen a proposed structure, 5 runs (109 atoms): 560 to 915 s each on 16 vCPUs (AMD EPYC, Intel Xeon).", "a r²SCAN relaxation in VASP, with the guest's force constants (109 atoms): 1,287 s on 32 vCPUs (AMD EPYC).", "a r²SCAN search for a saddle in VASP, with the guest's force constants and a descent to its ends, 3 runs (109 atoms): 1,112 to 2,886 s each on 32 vCPUs (AMD EPYC, Intel Xeon).", "PBEsol single points in VASP, with and without spin, 2 runs (109 atoms): 1,349 to 1,462 s each on 16 vCPUs (AMD EPYC)."]}